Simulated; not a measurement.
{"material": "amorphous SiO₂/largely crystalline HfO₂ with an oxide layer of 75% Ge and 25% Mg", "family": "dipole layers between amorphous silica and largely crystalline hafnia", "design": {"dopant": "Mg", "codopant": "Ge", "share": 75}, "added_cations_1e14_per_cm2": {"Ge": 5.44, "Mg": 1.81}, "method": "Learned potentials made this structure. NEP89 quenched the two films, and PET-MAD relaxed them, and then, with every mass set to 25 u, melted the middle of the stack at 5000 K, held it at 3200 K for 4.5 ps, cooled it to 1400 K in 9 ps and then to 100 K, and relaxed it. r²SCAN at 500 eV (PAW, Γ point, dipole correction) then relaxed it for up to 12 steps, towards 0.12 eV/Å. Atoms tagged 0 stayed where the potentials put them, and those tagged 2 moved as one body. The undoped stacks' and crystalline oxides' values were calculated beforehand in the DFT code, with the same PAW files. A threshold shift is the vacuum step of a blank, which is the same stack with a layer of HfO₂, less this stack's.", "check_against_measurements": "This method missed its check: for six elements, differences between mean shifts were 0.32 V off, where 0.25 was allowed and predicting no change gives 0.44. That supports a large change's direction, and not its size. The other quantities are unchecked. No measured shift was compared for Ge.", "limits": "There is no silicon channel, gate metal or fixed charge, and the layer was put at the interface by hand. The potentials have no explicit long-range electrostatics. PET-MAD's energies favour large dipoles more than r²SCAN's do, so it probably exaggerates differences between layers. The slab's free faces can set its gap. The melt's height is fixed by an assumed volume for each oxide, which the added thickness mostly repeats.", "note": "This is one small glass. Its step scatters from glass to glass by 0.6 to 1.2 V, depending on the layer, so only the mean of many is a prediction. A state's shares are as the DFT code divides it among the atoms, and another division would give other shares.", "zero_of_the_shifts": "The blank only adds HfO₂ to HfO₂, which should shift nothing, yet its vacuum step lies 0.26 ± 0.05 V from that of the stack with no layer, for an unknown cause. So the zero of these shifts is unsure by about that much, and those from the blank were mostly more negative than the measured ones. This layer's mean shift is negative from the blank and positive from the stack with no layer, so the calculation doesn't show which way it moves a threshold.", "threshold_shift_of_all_cells_V": {"mean": -0.193, "standard_error": 0.07, "cells": 127, "mean_from_the_stack_with_no_layer": 0.063}, "r2SCAN": {"vacuum_step_hafnia_less_silica_eV": -2.24, "slab_gap_eV": 2.956, "highest_filled_state_shares": {"O": 0.94, "Si": 0.04, "Hf": 0.0, "Ge": 0.0, "Mg": 0.01}, "lowest_empty_state_shares": {"O": 0.56, "Si": 0.01, "Hf": 0.19, "Ge": 0.23, "Mg": 0.01}, "threshold_shift_V": 0.889, "largest_force_left_eV_per_angstrom": 0.061, "dopants": {"Ge": {"effective_coordination_number": 4.02, "oxygen_bond_angstrom": 1.762, "share_of_its_oxygens_on_Si": 0.18, "share_of_its_oxygens_on_Hf": 0.73}, "Mg": {"effective_coordination_number": 5.02, "oxygen_bond_angstrom": 2.044, "share_of_its_oxygens_on_Si": 0.27, "share_of_its_oxygens_on_Hf": 0.91}}, "Si_O_Si_bridges": 43, "oxygens_on_one_Si": 10, "O_O_bonds": 0}, "structure_from_the_learned_potentials": {"cell_angstrom": [10.5, 10.5, 28.0], "elements": "O O O O Si O O Si O Si O Si O O O O O Si Si O O Si Si Si O Si O O O Si O O O Si Si O O O Si O Si O O Si O Si O O Si O O O O O Si O O O O O O Si O Si Si O O O Si O O Si O O Hf O O O O O Hf O Hf Hf O O O Hf Hf O Hf Hf O O Hf Hf O O O O O O O O O Hf O O Hf Hf O O O O O O O Hf O O O Hf Hf Hf O Hf Hf O O O Hf O O O Hf O O O Hf O Hf O Hf O O O Ge Mg Ge Mg O Ge O O Ge O O O O O O O Ge O O Ge", "tags": "1110101011001110101010100111111101010000011100000000000110011100111100011122121222121121222221111111221212212122121121211121112222122112211121221111111111111111111111", "positions_angstrom": [[6.797, 4.082, 14.438], [7.126, 7.48, 9.656], [0.303, 4.005, 11.643], [5.884, 2.443, 5.342], [0.786, 2.456, 11.432], [0.564, 1.267, 5.257], [7.582, 0.654, 11.817], [8.22, 1.629, 8.142], [9.347, 6.572, 9.34], [3.101, 5.886, 9.952], [4.979, 0.571, 7.108], [3.121, 4.092, 7.525], [7.317, 6.807, 12.496], [0.502, 8.553, 9.895], [10.473, 6.52, 11.864], [8.508, 2.124, 5.103], [6.278, 8.993, 11.695], [9.2, 8.319, 5.72], [1.646, 8.147, 8.832], [8.0, 7.351, 5.114], [5.655, 0.924, 9.663], [5.835, 0.018, 8.361], [7.349, 7.88, 11.207], [1.862, 1.843, 8.62], [3.276, 1.653, 5.474], [4.338, 8.014, 8.814], [8.44, 2.005, 9.713], [3.509, 4.724, 8.941], [2.725, 5.291, 11.365], [0.071, 5.151, 12.749], [7.944, 3.149, 12.165], [3.033, 8.94, 9.091], [7.012, 6.582, 7.391], [8.166, 3.519, 13.736], [3.934, 6.487, 6.012], [1.835, 6.583, 9.23], [9.583, 1.3, 7.339], [5.411, 6.386, 5.318], [4.66, 1.943, 6.292], [0.157, 7.94, 5.07], [6.974, 6.236, 5.789], [8.875, 8.422, 11.203], [3.264, 1.768, 9.38], [8.501, 1.861, 11.336], [1.915, 0.639, 7.528], [9.534, 1.0, 5.736], [1.792, 3.168, 7.657], [2.84, 7.321, 5.153], [8.152, 7.243, 8.351], [7.395, 0.229, 7.954], [2.162, 9.77, 5.267], [4.149, 7.168, 7.454], [7.429, 4.682, 5.471], [3.195, 5.057, 6.237], [1.643, 8.293, 5.65], [3.876, 0.259, 11.513], [4.357, 6.941, 10.036], [9.048, 9.944, 5.468], [7.467, 2.858, 7.384], [9.296, 4.722, 13.696], [4.737, 2.743, 11.354], [6.835, 10.118, 12.744], [4.41, 3.12, 7.381], [1.981, 0.748, 5.883], [4.339, 1.371, 10.504], [0.832, 2.055, 9.842], [5.572, 8.976, 8.562], [2.145, 2.385, 12.32], [7.337, 3.072, 5.776], [9.196, 7.953, 7.323], [1.437, 8.235, 7.247], [10.009, 7.439, 10.58], [5.698, 0.232, 13.714], [0.276, 8.455, 19.293], [2.176, 0.565, 22.502], [0.423, 6.964, 22.926], [4.143, 2.882, 14.201], [2.179, 9.812, 20.918], [3.974, 3.28, 19.339], [5.677, 9.819, 20.914], [9.175, 0.566, 22.5], [5.676, 7.292, 21.115], [9.27, 10.065, 18.906], [5.676, 0.569, 22.498], [7.295, 3.342, 19.344], [8.958, 3.002, 17.332], [5.676, 2.042, 21.108], [3.624, 3.904, 12.431], [7.427, 8.406, 21.398], [7.427, 4.524, 22.871], [5.676, 5.818, 22.503], [0.428, 3.151, 21.4], [3.927, 4.523, 22.874], [3.206, 6.021, 15.847], [3.646, 7.421, 17.759], [5.206, 10.088, 15.639], [9.523, 8.67, 17.199], [9.435, 6.26, 18.137], [2.773, 8.074, 13.404], [7.915, 9.325, 13.734], [0.426, 4.521, 22.871], [9.177, 7.287, 21.105], [0.374, 3.672, 19.216], [7.429, 6.966, 22.925], [7.642, 8.56, 19.18], [7.427, 3.156, 21.397], [2.176, 7.284, 21.112], [4.124, 5.722, 18.629], [3.925, 8.404, 21.402], [8.903, 4.387, 18.771], [7.426, 9.774, 22.873], [0.425, 9.771, 22.868], [5.223, 4.013, 16.765], [2.176, 2.034, 21.11], [5.706, 8.086, 14.58], [3.812, 8.789, 19.231], [3.924, 6.964, 22.93], [5.6, 4.347, 18.676], [9.177, 2.038, 21.11], [2.246, 2.064, 18.052], [4.504, 0.126, 17.575], [7.658, 7.359, 17.394], [3.926, 3.155, 21.4], [4.112, 6.911, 14.26], [1.846, 6.41, 18.425], [7.974, 1.452, 16.435], [2.176, 5.815, 22.503], [5.676, 4.57, 20.916], [3.926, 1.714, 22.926], [3.928, 9.773, 22.875], [2.312, 4.255, 18.688], [7.425, 1.716, 22.923], [9.174, 9.815, 20.915], [5.659, 7.921, 17.584], [2.323, 0.254, 18.78], [9.177, 4.564, 20.914], [0.426, 1.713, 22.929], [1.328, 4.212, 16.769], [5.942, 9.786, 18.65], [0.699, 9.479, 14.651], [9.176, 5.817, 22.497], [6.999, 9.875, 16.577], [0.427, 8.401, 21.397], [2.178, 4.563, 20.918], [7.986, 6.96, 15.477], [7.155, 5.612, 18.194], [7.373, 7.673, 14.039], [3.856, 1.123, 13.169], [0.193, 9.653, 16.278], [0.341, 2.311, 17.6], [4.648, 5.396, 13.273], [0.354, 7.249, 17.984], [1.302, 5.272, 13.905], [6.031, 1.657, 15.879], [2.45, 9.244, 14.64], [0.376, 0.698, 19.127], [9.877, 0.638, 16.695], [0.692, 7.055, 16.182], [1.661, 9.586, 17.265], [3.284, 0.242, 14.768], [3.619, 8.526, 15.895], [10.009, 1.563, 11.891], [5.479, 3.235, 15.247], [7.598, 0.652, 18.6], [8.533, 2.223, 14.676], [1.494, 5.544, 15.657]]}, "structure_after_r2SCAN": {"cell_angstrom": [10.5, 10.5, 28.0], "elements": "O O O O Si O O Si O Si O Si O O O O O Si Si O O Si Si Si O Si O O O Si O O O Si Si O O O Si O Si O O Si O Si O O Si O O O O O Si O O O O O O Si O Si Si O O O Si O O Si O O Hf O O O O O Hf O Hf Hf O O O Hf Hf O Hf Hf O O Hf Hf O O O O O O O O O Hf O O Hf Hf O O O O O O O Hf O O O Hf Hf Hf O Hf Hf O O O Hf O O O Hf O O O Hf O Hf O Hf O O O Ge Mg Ge Mg O Ge O O Ge O O O O O O O Ge O O Ge", "tags": "1110101011001110101010100111111101010000011100000000000110011100111100011122121222121121222221111111221212212122121121211121112222122112211121221111111111111111111111", "positions_angstrom": [[6.662, 4.04, 14.347], [7.106, 7.516, 9.611], [0.201, 3.982, 11.523], [5.884, 2.443, 5.342], [0.679, 2.426, 11.368], [0.564, 1.267, 5.257], [7.491, 0.665, 11.832], [8.22, 1.629, 8.142], [9.315, 6.565, 9.35], [3.076, 5.903, 9.931], [4.979, 0.571, 7.108], [3.121, 4.092, 7.525], [7.184, 6.792, 12.401], [0.462, 8.558, 9.896], [10.396, 6.506, 11.843], [8.508, 2.124, 5.103], [6.201, 9.006, 11.614], [9.2, 8.319, 5.72], [1.613, 8.159, 8.832], [8.0, 7.351, 5.114], [5.638, 0.918, 9.667], [5.835, 0.018, 8.361], [7.291, 7.898, 11.156], [1.862, 1.843, 8.62], [3.276, 1.653, 5.474], [4.309, 8.025, 8.807], [8.411, 2.003, 9.705], [3.492, 4.727, 8.946], [2.677, 5.316, 11.346], [-0.044, 5.102, 12.653], [7.836, 3.168, 12.068], [3.002, 8.943, 9.098], [7.012, 6.582, 7.391], [8.033, 3.495, 13.647], [3.934, 6.487, 6.012], [1.806, 6.592, 9.217], [9.583, 1.3, 7.339], [5.411, 6.386, 5.318], [4.66, 1.943, 6.292], [0.157, 7.94, 5.07], [6.974, 6.236, 5.789], [8.822, 8.43, 11.214], [3.255, 1.837, 9.38], [8.412, 1.85, 11.314], [1.915, 0.639, 7.528], [9.534, 1.0, 5.736], [1.792, 3.168, 7.657], [2.84, 7.321, 5.153], [8.152, 7.243, 8.351], [7.395, 0.229, 7.954], [2.162, 9.77, 5.267], [4.149, 7.168, 7.454], [7.429, 4.682, 5.471], [3.195, 5.057, 6.237], [1.643, 8.293, 5.65], [3.762, 0.182, 11.412], [4.33, 6.953, 10.034], [9.048, 9.944, 5.468], [7.467, 2.858, 7.384], [9.2, 4.667, 13.627], [4.662, 2.649, 11.416], [6.692, 10.121, 12.696], [4.41, 3.12, 7.381], [1.981, 0.748, 5.883], [4.299, 1.322, 10.477], [0.781, 1.978, 9.806], [5.54, 8.988, 8.563], [2.029, 2.363, 12.266], [7.337, 3.072, 5.776], [9.196, 7.953, 7.323], [1.437, 8.235, 7.247], [9.958, 7.453, 10.576], [5.511, 0.23, 13.618], [0.016, 8.365, 19.107], [1.915, 0.486, 22.316], [0.162, 6.884, 22.74], [3.927, 2.824, 14.142], [1.918, 9.732, 20.732], [3.725, 3.176, 19.157], [5.416, 9.74, 20.729], [8.914, 0.487, 22.314], [5.415, 7.213, 20.929], [9.034, 9.989, 18.719], [5.415, 0.49, 22.313], [7.036, 3.246, 19.162], [8.719, 2.922, 17.159], [5.415, 1.963, 20.923], [3.504, 3.865, 12.376], [7.166, 8.326, 21.212], [7.166, 4.444, 22.686], [5.415, 5.739, 22.317], [0.166, 3.072, 21.214], [3.666, 4.443, 22.689], [2.983, 5.982, 15.744], [3.398, 7.332, 17.593], [4.927, 10.059, 15.482], [9.261, 8.57, 17.009], [9.185, 6.168, 17.975], [2.535, 7.991, 13.215], [7.711, 9.298, 13.729], [0.165, 4.442, 22.686], [8.916, 7.208, 20.92], [0.121, 3.58, 19.04], [7.168, 6.886, 22.739], [7.386, 8.492, 19.013], [7.166, 3.076, 21.212], [1.915, 7.205, 20.926], [3.855, 5.639, 18.496], [3.664, 8.324, 21.216], [8.646, 4.298, 18.597], [7.165, 9.694, 22.687], [0.164, 9.692, 22.683], [4.994, 4.037, 16.596], [1.915, 1.955, 20.925], [5.448, 8.053, 14.413], [3.526, 8.721, 19.054], [3.663, 6.885, 22.744], [5.343, 4.275, 18.516], [8.916, 1.958, 20.925], [2.001, 1.964, 17.862], [4.232, 0.068, 17.427], [7.395, 7.262, 17.271], [3.664, 3.076, 21.214], [3.871, 6.856, 14.122], [1.577, 6.315, 18.242], [7.737, 1.382, 16.268], [1.915, 5.736, 22.318], [5.414, 4.491, 20.731], [3.664, 1.635, 22.74], [3.666, 9.693, 22.689], [2.063, 4.164, 18.51], [7.164, 1.637, 22.738], [8.913, 9.736, 20.729], [5.394, 7.827, 17.445], [2.073, 0.155, 18.58], [8.916, 4.485, 20.728], [0.165, 1.633, 22.744], [1.099, 4.11, 16.602], [5.698, 9.728, 18.464], [0.444, 9.375, 14.452], [8.915, 5.738, 22.312], [6.694, 9.798, 16.438], [0.166, 8.321, 21.211], [1.917, 4.484, 20.733], [7.688, 6.858, 15.362], [6.909, 5.53, 18.091], [7.133, 7.639, 13.944], [3.648, 1.108, 13.036], [-0.08, 9.554, 16.072], [0.109, 2.235, 17.399], [4.541, 5.297, 13.307], [0.097, 7.164, 17.785], [1.214, 5.162, 13.777], [5.802, 1.644, 15.784], [2.196, 9.17, 14.436], [0.126, 0.619, 18.955], [9.622, 0.536, 16.522], [0.426, 6.94, 15.989], [1.38, 9.494, 17.073], [3.013, 0.175, 14.576], [3.357, 8.475, 15.72], [9.915, 1.553, 11.882], [5.299, 3.228, 15.111], [7.361, 0.573, 18.428], [8.354, 2.158, 14.535], [1.293, 5.456, 15.523]]}, "run_times": ["melt and quench of 2 cells with the learned potential PET-MAD, 64 runs (166 atoms): 1,960 to 6,501 s each on 4 vCPUs (AMD EPYC, Intel Xeon).", "r²SCAN relaxation, 128 runs (166 atoms): 92 to 930 s each on 16 vCPUs (AMD EPYC, Intel Xeon).", "HSE06 single point, 4 runs (166 atoms): 463 to 975 s each on 16 vCPUs (AMD EPYC, Intel Xeon)."]}